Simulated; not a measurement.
{"formula": "Li3Mn2Cl8", "space_group": "C2/m", "property": "orbital make-up of the electronic states", "method": {"name": "r²SCAN+U (U = 1.7 eV on Mn), with Löwdin's projections of the states", "program": "our DFT code", "known_error": "In our tests on eleven compounds of Cr to Ni, VASP's U, which acts on other orbitals than our DFT code's, gave the d states 1 to 9 points more of the valence edge, in one made the lowest empty state another band's, and moved the d states' centre up by up to 0.4 eV and the anion's p down by up to 0.6 in the five where those were compared, while another choice of orbitals often changes a share by 10 to 60% of itself."}, "notes": ["Our DFT code projects the states on free atoms' orbitals, made orthogonal by Löwdin's method, and our own script averages over energy, so counts and shares are approximate.", "A shell's centre is the mean energy of the middle 80% of its filled states, over all its element's atoms, and its marks are the means around their 10% and 90% points. Its count includes its share of the bonds, so a formally empty shell has one too.", "Energies are from the Fermi level, and states are counted down to −12 eV, or −17 for Cl 3p. A shell may have gaps between its marks, so its centre is a mean and needn't be a level. Weight in a distant band can pull a mark far out, and the centre too.", "The U lowers the filled states of the shell that it acts on and raises the empty ones, so these figures depend on its size.", "Densities of states are of both spins, and are converged to about 5%, except beside narrow peaks and in dips. Those at the Fermi level are averaged over about 0.1 eV, so beside a steep edge they take in its tail.", "The rest of the states lies in shells that aren't named, such as most elements' outer s, or in no orbital, as between the atoms. Most metals' empty p shells aren't projected on, so their neighbours' counts and shares take in part of that weight.", "The remaining notes are on the crystal's structure and ground state.", "r²SCAN+U can choose the wrong magnetic order, or give one to a crystal that really has none."], "caution": "The crystal's structure or ground state is in some doubt; see the notes after the results.", "values": {"filled_shells": {"Mn 3d": {"electrons_per_atom": 5.1, "centre_eV": -3.64, "lower_mark_eV": -4.6, "upper_mark_eV": -1.4}, "Cl 3p": {"electrons_per_atom": 5.6, "centre_eV": -2.44, "lower_mark_eV": -4.2, "upper_mark_eV": -1.1}}, "states_at_the_fermi_level_per_eV_per_atom": 0.43, "mean_states_per_eV_per_atom_in_ranges_from_the_fermi_level": {"−1.5 to 0 eV": 0.64, "−0.3 to 0 eV": 0.23, "0 to 0.3 eV": 0.26, "0 to 1.5 eV": 0.051}, "shares_at_the_fermi_level_percent": {"Cl 3p": 64, "Mn 3d": 33, "the rest": 3}, "states_at_the_fermi_level_per_eV_per_atom_of_its_element": {"Mn 3d": 0.92, "Cl 3p": 0.44}}, "structure": {"cell": {"a": 12.306, "b": 7.345, "c": 6.242, "beta": 106.62}, "sites": [["Li", "2a", 0, 0, 0], ["Li", "4h", 0, 0.2567, 0.5], ["Mn", "4i", 0.2521, 0, 0.5078], ["Cl", "4i", 0.1228, 0, 0.7295], ["Cl", "4i", 0.3748, 0, 0.2824], ["Cl", "8j", 0.1312, 0.2424, 0.2606]], "relaxed_in": "r²SCAN+U (U = 1.7 eV on Mn)", "starting_structure": "a calculated one from the Alexandria database"}, "ground_state": {"method": "r²SCAN+U", "program": "our DFT code", "energy_above_hull_meV_per_atom": 43, "magnetic_order": "ferromagnetic"}, "notes_on_the_results": {"notes": ["Within 1.5 eV of the Fermi level the density of states, per eV and atom and averaged over about 0.1 eV, is highest (1.51) at −1.20 eV. Within 1.5 eV of the Fermi level it is lowest (0.000) at the upper end of that range.", "The remaining notes are on the crystal's structure and ground state.", "The electrons with a U may settle in several states, and this is the lowest that a search found in this cell.", "The crystal comes out as a metal with its U, which suits insulators: a U favours moments, and an order of charges or orbitals that would open a gap can be missed."]}, "run_times": {"this_property": ["Our DFT code, r²SCAN+U single point with density of states (13 atoms, 6×6×6 k-mesh, 11×11×11 k-mesh for the density of states, spin-polarised): 2.7 min on 16 vCPUs (Intel Xeon)."]}}